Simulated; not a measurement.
{"fragment": "CH2", "formula": "CH2", "face": "CsCl-type RuSi(110)", "about": "Part of a network of reactions for the thermal atomic layer deposition of RuSi on itself. The slab was cut from the crystal at rev-vdW-DF2's lattice (a = 2.931 Å), and is 6.3 Å thick, with its lowest 50% of atoms held and Ru and Si outermost. In rev-vdW-DF2 it had the lowest surface energy of 8 endings of 5 low-index faces that aren't polar, each in its smallest cell, at chemical potentials midway between those of the film's equilibria with its two neighbouring solids. In rev-vdW-DF2's tests of this slab with Cl, CO and an adatom, a finer k-mesh than the energies' moved an energy of adsorption by up to 0.03 eV (1.5%), a wider cell (where the site was the same) by 0.02 eV (1.1%), and more held layers by 0.04 eV (2.2%), where the percentages are of those energies' mean size. The film is taken to be this form of the crystal, though it may grow in another, or be amorphous.", "method": "Plane-wave PAW DFT. rev-vdW-DF2 made the structures and vibrations, from starts that learned potentials proposed, and r²SCAN+rVV10, optB88-vdW and RPBE are single points on those structures. optB88-vdW is close kin to rev-vdW-DF2, so their agreement shows little, and RPBE has no dispersion, so it binds large fragments too weakly. A star marks what is adsorbed. Each fragment is alone in its cell on a clean face, where a film that grows is crowded and rough. Energies are electronic, with no zero-point energy unless they say so. The slab is Ru32Si32, with its lowest 32 atoms held, in a cell of 0.97 nm² by 22.5 Å, with a dipole correction. Its k-mesh is 2×2 shifted for structures and 3×3 for energies, which are extrapolated from a Gaussian smearing of 0.2 eV. Each energy had a search for lower electronic states. rev-vdW-DF2's also tested for a magnet, and the other methods have spin only where it found one. Free molecules and solids were relaxed in rev-vdW-DF2 too, in cells and meshes of their own, and each method has one cutoff for them and the slab. Atoms count as bonded within 1.22 times the sum of their covalent radii plus 0.1 Å, and hollows of different stacking aren't told apart. Wavenumbers are with the slab held still, so by the reduced mass the stretch of a bond to one of its atoms is too low, by up to about half where that atom is much the lighter.", "search": "The learned potential PET-MAD relaxed 32 starts, which were made by docking it at random sites. It then tried 16 changes to the lowest. Another learned potential relaxed 96 more starts. DFT relaxed 3 of the proposed structures.", "known_errors": ["Against 9 binding energies of H, O and small molecules on Ru, Rh and Ir, derived from measurements, the mean absolute error was 0.33 eV (29% of the mean size) in rev-vdW-DF2, 0.49 (43%) in r²SCAN+rVV10, 0.33 (29%) in optB88-vdW and 0.29 (25%) in RPBE. In rev-vdW-DF2, all of them were too strong. RPBE's error is mostly that of NH₃ and two alkanes, which it binds too weakly or not at all. In rev-vdW-DF2, 7 differences between them of over 0.2 eV (0.61 on average) were 25% off, and 100% had the right sign. So rev-vdW-DF2 missed our pass mark (0.2 eV and 25%, with differences under 50% off and 85% right in sign). Trends between faces are barely tested. No measured case had a halogen, a precursor or a large ligand, or was on Mo or a compound.", "A random 75 early fragments were searched again, about three times as hard and from another seed. In rev-vdW-DF2 that found a state over 0.1 eV lower (3% of a mean formation energy) in 6 of them, by at most 0.8 eV. The larger ones among them had had about 50 to 65 starts on PET-MAD, where later ones have 112."], "formation_energy_eV": {"reaction": "CH4(g) → CH2* + H2(g)", "rev-vdW-DF2": 1.27, "r²SCAN+rVV10": 1.29, "optB88-vdW": 1.32, "RPBE": 1.83, "range": "0.56 eV, 39% of their mean size (0.05 eV without RPBE)", "signs": "agree"}, "in_rev-vdW-DF2": {"bonded": "C to 2 Ru and 1 Si; H to 1 Ru", "bonds_to_the_slab_Å": {"C1–Si(s)": [1.85], "C1–Ru(s)": [2.18, 2.32], "H3–Ru(s)": [1.94]}, "own_bonds_Å": {"C1–H2": 1.1, "C1–H3": 1.16}, "bader_charge_e": -0.96, "bader_charges_e": {"C1": -1.03, "H2": 0.08, "H3": -0.01}, "work_function_eV": {"clean": 5.14, "with_it": 4.88}, "d_band_centre_of_the_bonded_atoms_when_clean_eV": -1.33, "largest_move_of_a_slab_atom_Å": 0.3, "wavenumbers_cm-1": "261 382 488 587 634 807 1438 2312 2989", "poses_and_their_eV_above_it_on_the_structures_mesh": [["C to 2 Ru and 1 Si; H to 1 Ru", 0.0], ["C to 1 Ru and 2 Si; H to 1 Ru", 0.63]], "structure_Å": "C1 0.00 0.00 1.24; H2 0.22 0.51 2.19; H3 -0.22 -1.07 1.64; Si(s) -1.22 0.74 0.07; Ru(s) 1.63 0.49 -0.11; Ru(s) 0.01 -1.88 -0.11"}, "run_times": ["a search for a fragment's poses with the learned potential PET-MAD (67 atoms): 100 s on 16 vCPUs (AMD EPYC).", "relaxations with a learned potential, and not DFT (67 atoms): 12 s on one shared H100.", "rev-vdW-DF2 relaxation of a slab, 4 runs (64 to 67 atoms): 22 to 72 s each on 16 vCPUs (AMD EPYC).", "rev-vdW-DF2 single point on a slab, with a search for lower electronic states, 3 runs (64 to 67 atoms): 13 to 222 s each on 16 vCPUs (AMD EPYC).", "r²SCAN+rVV10 single point on a slab, with a search for lower electronic states, 2 runs (64 to 67 atoms): 57 to 120 s each on 16 vCPUs (AMD EPYC).", "optB88-vdW single point on a slab, with a search for lower electronic states, 2 runs (64 to 67 atoms): 25 to 51 s each on 16 vCPUs (AMD EPYC).", "RPBE single point on a slab, with a search for lower electronic states, 2 runs (64 to 67 atoms): 15 to 37 s each on 16 vCPUs (AMD EPYC).", "rev-vdW-DF2 force constants of an adsorbate by finite differences in the DFT code (67 atoms): 233 s on 16 vCPUs (AMD EPYC)."]}